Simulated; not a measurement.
{"formula": "Cs2IrI2Br4", "space_group": "I4/mmm", "property": "electric field gradients and quadrupole couplings", "method": {"name": "r²SCAN+rVV10", "program": "our DFT code", "known_error": "These runs use our DFT code's usual PAW data, as the ground state did."}, "notes": ["The gradients are for atoms at rest. Vzz is the tensor's principal value of largest size. A coupling is the size of eQVzz/h, for the isotope's tabulated quadrupole moment Q (Stone, IAEA, INDC(NDS)-0833, 2021).", "Spin–orbit coupling is left out, which can move the gradients at and beside Ir and I. In our tests it moved some heavy elements' by next to nothing, and Bi's in Bi₂Se₃ by over half.", "The gradients are those of the magnetic state, whose order, uneven filling of the orbitals or slight distortion can give a site a gradient or an asymmetry that the structure's symmetry forbids. Where it makes a site's atoms differ, the largest is given. An NQR line leaves out the hyperfine field of that order, which would split it.", "The gradient at Ir depends on how its open d shell is filled, which spin–orbit coupling, left out here, can change. In our tests on four salts of Fe with nearly degenerate d orbitals, the splittings were mostly 1.6 to 3 times too large.", "The remaining notes are on the crystal's structure and ground state.", "Without a U, r²SCAN+rVV10 can turn an insulating oxide or halide with moments into a metal.", "The magnetic orders were compared without spin–orbit coupling, which is strong on Ir, and can change which is lowest.", "r²SCAN+rVV10 can give a metal moments that are too large, or that the real one lacks, and can choose the wrong order."], "caution": "Some of these results are doubtful; see the notes after them.", "structure": {"cell": {"a": 7.958, "c": 9.858}, "sites": [["Cs", "4d", 0, 0.5, 0.25], ["Ir", "2a", 0, 0, 0], ["I", "4e", 0, 0, 0.2697], ["Br", "8h", 0.2224, 0.2224, 0]], "relaxed_in": "r²SCAN+rVV10", "starting_structure": "a calculated one from the Alexandria database"}, "values": {"sites": {"Cs": {"Vzz_1e21_V_per_m2": 0.16, "asymmetry": 0.0, "isotope": "133Cs", "quadrupole_coupling_size_MHz": 0.013, "highest_NQR_line_MHz": 0.003}, "Ir": {"Vzz_1e21_V_per_m2": 13.9, "asymmetry": 0.0, "Vzz_axis": "along c (towards a neighbouring I)", "isotope": "191Ir", "quadrupole_coupling_size_MHz": 273, "highest_NQR_line_MHz": 137}, "I": {"Vzz_1e21_V_per_m2": 58.8, "asymmetry": 0.0, "isotope": "127I", "quadrupole_coupling_size_MHz": 978, "highest_NQR_line_MHz": 293}, "Br": {"Vzz_1e21_V_per_m2": 43.7, "asymmetry": 0.08, "isotope": "79Br", "quadrupole_coupling_size_MHz": 326, "highest_NQR_line_MHz": 163}}}, "ground_state": {"method": "r²SCAN+rVV10", "program": "our DFT code", "energy_above_hull_meV_per_atom": 21, "magnetic_order": "ferromagnetic"}, "repeats": [{"of": "a calculation of field gradients", "report": ["Electric field gradients at Ir, by VASP in r²SCAN+rVV10, for the crystal at rest. Vzz is the tensor's principal value of largest size, in 10²¹ V/m², and η its asymmetry. C_Q is the size of eQVzz/h, for ¹⁹¹Ir, which has spin 3/2 and Q = +816 mb. Every atom is held where it was in our DFT code's calculation of the field gradients.", "Ir: Vzz = +11.0 along c (towards a neighbouring I) and η = 0, so ¹⁹¹Ir has C_Q = 217 MHz and its NQR line at 109 MHz.", "Vzz at other sites: Cs +0.15, I +56.4, Br +43.1.", "Spin–orbit coupling is left out, which can move the gradients at and beside Ir and I.", "The number of sites follows from the structure, which the repeat holds, so it isn't checked.", "In our repeats of about 150 crystals, VASP's gradients of over 10²¹ V/m² at Os to Hg differed in size from those of our DFT code by a median 19%, and were the larger four times in five."]}], "notes_on_the_results": {"notes": ["By Löwdin's projections in our DFT code, Ir's d orbitals hold 7.68 electrons, and dxy + dx²−y² − (dxz + dyz)/2 − dz² is +0.12, with z along the axis of Vzz. These counts move charge from anions to cations, so they compare only between sites with like neighbours, and to about 0.03 electron. A positive imbalance makes Vzz more positive, but uneven p orbitals, which aren't counted, often outweigh it.", "The gradient at Ir is less sure than the known error says.", "At Cs, I and Br, a coarser mesh of k-points may change the gradient by up to a quarter, or by 0.04 × 10²¹ V/m² where it is small.", "The remaining notes are on the crystal's structure and ground state.", "The Ir ions lie on a symmetry axis and, by a rough count from the net moment, may have their d level partly filled. Uniform strains that split it led to no clearly lower state, but no run started from a Jahn–Teller distortion that alternates from ion to ion. So r²SCAN+rVV10 could have missed a gap that needs such a distortion, or an order of the orbitals or charges.", "We don't give the band gap with spin–orbit coupling, which is in doubt."]}, "run_times": {"this_property": ["Our DFT code, r²SCAN+rVV10 single point with electric field gradients (9 atoms, 11×11×11 k-mesh, spin-polarised): 75 s on 16 vCPUs (Intel Xeon).", "Our DFT code, r²SCAN+rVV10 single point with electric field gradients on a coarser k-mesh as a check (9 atoms, 9×9×9 k-mesh, spin-polarised): 2.9 min on 4 vCPUs (Intel Xeon).", "Our DFT code, r²SCAN+rVV10 single point (9 atoms, 8×8×8 k-mesh, spin-polarised): 34 s on 16 vCPUs (Intel Xeon).", "Together these used 41 vCPU-minutes."]}}